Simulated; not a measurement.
{"formula": "Na2NpSnO6", "space_group": "P2_1/c", "property": "electric field gradients and quadrupole couplings", "method": {"name": "r²SCAN+U (U = 1 eV on Np)", "program": "dft", "known_error": "In our tests on 74 crystals, none a known magnet or with a U, 83 quadrupole couplings lay typically 10% from the measured ones, but small ones can be far off, and in four salts with nearly degenerate d orbitals Fe's Mössbauer splittings were mostly 1.6 to 3 times too large."}, "notes": ["The gradients are for atoms at rest. Vzz is the tensor's principal value of largest size. A coupling is the size of eQVzz/h, for the isotope's tabulated quadrupole moment Q (Stone, IAEA, INDC(NDS)-0833, 2021). A site's number counts its element's sites in the structure's order.", "Spin–orbit coupling is left out, which can move the gradients at and beside Np and Sn. In our tests it moved some heavy elements' by next to nothing, and Bi's in Bi₂Se₃ by over half.", "The gradients are those of the magnetic state, whose order, uneven filling of the orbitals or slight distortion can give a site a gradient or an asymmetry that the structure's symmetry forbids. Where it makes a site's atoms differ, the largest is given. An NQR line leaves out the hyperfine field of that order, which would split it.", "The remaining notes are on the crystal's structure and ground state.", "The ground state's moments on neptunium are the spins alone, without the orbital moments that spin–orbit coupling brings. The real moments on neptunium, and their order, may be quite different, or they may vanish.", "With spin–orbit coupling a gap in r²SCAN+U is usually too narrow, so it needn't be nearer the real one than the gap without.", "r²SCAN+U can choose the wrong magnetic order, or give one to a crystal that really has none."], "caution": "Some of these results are doubtful; see the notes after them.", "values": {"sites": {"Na": {"Vzz_1e21_V_per_m2": -0.68, "asymmetry": 0.28, "Vzz_axis": "at 45° to its shortest bond (to O)", "isotope": "23Na", "quadrupole_coupling_size_MHz": 1.71, "highest_NQR_line_MHz": 0.864}, "Np": {"Vzz_1e21_V_per_m2": null}, "Sn": {"Vzz_1e21_V_per_m2": 1.23, "asymmetry": 0.92}, "O1": {"Vzz_1e21_V_per_m2": 6.87, "asymmetry": 0.13, "isotope": "17O", "quadrupole_coupling_size_MHz": 4.25, "highest_NQR_line_MHz": 1.27}, "O2": {"Vzz_1e21_V_per_m2": 6.76, "asymmetry": 0.08, "isotope": "17O", "quadrupole_coupling_size_MHz": 4.18, "highest_NQR_line_MHz": 1.25}, "O3": {"Vzz_1e21_V_per_m2": 6.85, "asymmetry": 0.06, "isotope": "17O", "quadrupole_coupling_size_MHz": 4.24, "highest_NQR_line_MHz": 1.27}}}, "structure": {"cell": {"a": 5.584, "b": 5.698, "c": 9.732, "beta": 124.9}, "sites": [["Na", "4e", 0.2591, 0.0375, 0.7506], ["Np", "2a", 0, 0, 0], ["Sn", "2d", 0.5, 0, 0.5], ["O", "4e", 0.1602, 0.0264, 0.2503], ["O", "4e", 0.25, 0.7057, 0.0471], ["O", "4e", 0.3433, 0.2056, 0.0461]], "relaxed_in": "r²SCAN+U (U = 1 eV on Np)", "starting_structure": "a calculated one from the Alexandria database"}, "ground_state": {"method": "r²SCAN+U", "program": "dft", "energy_above_hull_meV_per_atom": 33, "magnetic_order": "antiferromagnetic"}, "notes_on_the_results": {"notes": ["In 10²¹ V/m², Vzz comes out as −9.15 (asymmetry 0.74) at Np. That isn't given as a value, since the f shell may be partly filled, and this calculation can't be relied on for which of its orbitals are filled.", "Where the asymmetry is near 1, Vzz's sign and axis say little.", "The remaining notes are on the crystal's structure and ground state.", "The electrons with a U may settle in several states, and this is the lowest that a search found in this cell."]}, "run_times": {"this_property": ["r²SCAN+U single point with electric field gradients (20 atoms, 150 k-points, spin-polarised): 57 s on 16 vCPUs (Intel Xeon)."]}}